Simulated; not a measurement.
{"formula": "Tl3Nd2AcTe6", "space_group": "C2/m", "property": "refractive index and optical absorption", "method": {"name": "r²SCAN+rVV10 by independent particles, moved to HSE06's gap, without excitons, local fields, phonons or spin–orbit coupling", "program": "our DFT code", "known_error": "We have no test with 4f electrons held in the core, and in our tests on 54 other crystals with direct gaps over 1.2 eV, it missed the refractive index measured below the gap by 3% on average."}, "notes": ["If p, d or f levels of Tl and Te form a band edge, spin–orbit coupling mixes them, which can brighten a weak or forbidden transition, though not one that parity forbids. The 4f electrons of Nd are held in the core, so every transition from or to them is missing, and the real crystal can absorb light below these onsets.", "The onsets share the error of HSE06's gap. In our tests on six semiconductors with 4f electrons in the core, HSE06's gap was narrower than the measured one, mostly an edge of absorption, by 0.35 eV on average and by up to 0.6.", "Coordinates of k are in the reciprocal axes of the conventional cell.", "The remaining notes are on the crystal's structure and ground state.", "Nd is calculated as trivalent, with its 4f electrons held in the core, so their moment and levels are left out. Its PAW file is pslibrary's, regenerated with an added f projector that was set by agreement with VASP.", "Without spin–orbit coupling, a narrow gap in r²SCAN+rVV10 of a compound of Sb, Te, Hg or Tl can be too wide as well as too narrow.", "With spin–orbit coupling a gap in r²SCAN+rVV10 is usually too narrow, so it needn't be nearer the real one than the gap without.", "The ground state's values with spin–orbit coupling are our DFT code's without it, plus the changes that VASP finds in r²SCAN, since our DFT code can't add it with our PAW files that hold 4f electrons in the core."], "caution": "Some of these results are doubtful; see the notes after them.", "values": {"refractive_index_at_long_wavelengths": 2.92, "electronic_permittivity": 8.55, "refractive_index_at_589_nm": 3.39, "birefringence_at_long_wavelengths": 0.012, "birefringence_at_589_nm": 0.008, "abbe_number": null, "onset_of_direct_absorption_at_1_per_μm_eV": 2.3, "onset_above_band_gap_eV": 1.11, "onset_of_direct_absorption_at_10_per_μm_eV": 2.86, "direct_absorption_at_589_nm_per_μm": 0.011, "efficiency_of_an_ideal_solar_cell_0.5_μm_thick_by_direct_absorption_percent": 7.2}, "structure": {"cell": {"a": 7.998, "b": 13.842, "c": 8.483, "beta": 108.3}, "sites": [["Tl", "2a", 0, 0, 0], ["Tl", "4g", 0, 0.3366, 0], ["Nd", "4h", 0, 0.1671, 0.5], ["Ac", "2d", 0, 0.5, 0.5], ["Te", "4i", 0.2294, 0, 0.724], ["Te", "8j", 0.2485, 0.3275, 0.7275]], "relaxed_in": "r²SCAN+rVV10", "starting_structure": "a calculated one from the Alexandria database"}, "ground_state": {"method": "r²SCAN+rVV10", "program": "our DFT code", "energy_above_hull_meV_per_atom": 12, "magnetic_order_without_4f_moments": "none"}, "notes_on_the_results": {"notes": ["Every transition is moved up by 0.29 eV, which makes the least direct gap 2.05 eV, as in HSE06. The band gap in HSE06 is 1.19 eV, and without phonons nothing is absorbed between the two.", "The transition across r²SCAN+rVV10's least direct gap, at the zone-boundary point k = (0, 0, 0.5), is weak: its Kane energy 2|p|²/m is 0.01 eV, as a mean over polarisations. That is summed over the 2 transitions within about 0.03 eV of the lowest. The first transition at that point whose mean Kane energy is 1 eV or more lies 0.96 eV higher.", "The polarisations' onsets lie close together: their spread, from where one reaches 1 per μm to where all do, is 0.06 eV.", "Up to 9 eV, the mean ε₂, smoothed by 0.1 eV, has peaks of 13 at 3.2 eV and 17 at 4.5 eV.", "Light of 589 nm lies above the direct gap, so the index there is the real part of a complex one, which we haven't tested and which can change fast with the wavelength. The mean index rises by 0.5077 from 656 to 486 nm, for an Abbe number of 4.7, which doesn't count, since the crystal absorbs at or near those wavelengths.", "Sunlight (AM1.5G) offers 40.4 mA/cm² above the band gap of 1.19 eV, of which a film 500 nm thick on a mirror, with no reflection at its front, absorbs 9.2 by direct transitions. With only the radiative loss of a perfect absorber with that gap, a film's efficiency would be 7.2%. With so indirect a gap a real film also absorbs with a phonon's help, as silicon does, and could be far more efficient.", "Spin–orbit coupling, which is left out, narrows the least direct gap by an estimated 0.19 eV, and may move the onsets by as much. The absorption at 589 nm could then be much stronger.", "The remaining notes are on the crystal's structure and ground state.", "The ground state's band edges weren't searched for again with spin–orbit coupling, so its gap with that may be too wide."]}, "run_times": {"this_property": ["Our DFT code, HSE06 single point with band energies (12 atoms, 30 k-points, bands at 5 k-points): 5.2 min on 32 vCPUs (Intel Xeon).", "Our DFT code, r²SCAN+rVV10 single point with independent-particle optics, 2 runs (12 atoms, 36 k-points): 2.4 min (1 k-point for the optics, 48 empty bands) and 52 min (98 empty bands, k·p interpolation between the k-points) on 4 vCPUs (Intel Xeon).", "Together these used 6.4 vCPU-hours."]}}